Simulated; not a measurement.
{"formula": "ZrTi5Ga3", "space_group": "P6_3/mcm", "property": "magnetic ground state among collinear orders", "method": {"name": "r²SCAN", "program": "dft", "known_error": "On metals with no moment on V to Ni or in an f shell in our tests, it told rightly whether a magnet has a net moment or is an antiferromagnet in 4 of 7, gave moments to 7 of 18 that have no magnetic order, and made weak magnets' moments several times too large. Its competing phases and elements may have used any of our builds. Put on one zero, their energies agreed within 0.13 meV per atom in nine of ten, but about one magnetic run in fifty ended in another state."}, "notes": ["The moments are spins alone, and a site's is that within a sphere whose radius is about 0.4 of its atom's shortest bond.", "A label such as Ti1 counts that element's sites, in the structure's order.", "r²SCAN can give a metal moments that are too large, or that the real one lacks, and can choose the wrong order."], "caution": "Some of these results are doubtful; see the notes after them.", "structure": {"cell": {"a": 7.901, "c": 5.584}, "sites": [["Zr", "2b", 0, 0, 0], ["Ti", "4d", "1/3", "2/3", 0], ["Ti", "6g", 0.3399, 0, 0.25], ["Ga", "6g", 0.6659, 0, 0.25]], "relaxed_in": "r²SCAN", "starting_structure": "a calculated one from the Alexandria database"}, "values": {"magnetic_order": "antiferromagnetic", "kind_of_order_is_decided_in_this_method": true, "net_moment_μB_per_formula_unit": 0.0, "site_moments_μB": {"Ti1": [0.95, -0.95, 0.73, -0.73]}, "list_of_orders": [{"order": "the ground state's order (spins opposed in all of the Ti1–Ti1 pairs at 2.77 Å and none at 4.57 Å)", "energy_meV_per_magnetic_atom": -25}, {"order": "spins opposed in all of the Ti1–Ti1 pairs at 2.77 Å and 1/3 at 4.57 Å", "energy_meV_per_magnetic_atom": -23}, {"order": "spins opposed in all of the Ti1–Ti1 pairs at 2.77 Å and 2/3 at 4.57 Å", "energy_meV_per_magnetic_atom": -16.9}, {"order": "spins opposed in all of the Ti1–Ti1 pairs at 2.77 Å and all at 4.57 Å", "energy_meV_per_magnetic_atom": -12.7}, {"order": "parallel spins", "energy_meV_per_magnetic_atom": 0}]}, "ground_state": {"method": "r²SCAN", "program": "dft", "energy_above_hull_meV_per_atom": 36}, "notes_on_the_results": {"notes": ["By their coarse meshes of k-points, the list's energies can be several meV off.", "Spins are opposed in all of the Ti1–Ti1 pairs at 2.79 Å. The spins form alternating (001) layers, 2.8 Å apart.", "This is the lowest state found from 14 collinear starts. The list's distances and energies, per magnetic atom, are from rougher runs with fewer k-points, on the structure to which parallel spins first relaxed. With the two compared states relaxed and with the full k-points, this state lies 24 meV per magnetic atom below parallel spins. The list leaves out further states, from +1.3 up. The atoms that count as magnetic here are 2/5 of the Ti.", "Parallel spins gain 6.1 meV per magnetic atom by a distortion that changes the crystal's symmetry, to which an opposed start led. No other order was obtained there."]}}